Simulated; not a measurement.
{"material": "amorphous Zr₀.₈Si₀.₂O₁.₇₁N₀.₁₉ on GaN", "family": "amorphous insulators on GaN and silicon carbide", "design": {"channel": "GaN", "host": "Zr", "guest": "Si", "share": 0.2, "nitrogen": 0.1}, "what": "one periodic stack of amorphous Zr₀.₈Si₀.₂O₁.₇₁N₀.₁₉ and GaN(0001), with two interfaces", "formula": "Ga120Zr30H18N128O73Si8", "method": "Quenched from the melt with the learned potential PET-MAD, and partly relaxed in r²SCAN with the channel's inner planes held. The barriers use this stack's line-up, HSE06 edges for the channel, and dielectric-dependent PBE0 edges for the vibrating glass. The channel is two mirrored halves, whose backs are capped with hydrogen and face each other across a gap.", "check_against_measurements": {"summary": "Barriers for holes were compared with 18 photoemission values from three groups, mostly of simple oxides on GaN. A change of insulator within one group's values was 0.63 eV off, against 1.03 eV for predicting no change, but among the metal oxides alone it was hardly better than predicting no change. Barriers for electrons failed the same check (1.6 eV off, no better than no change), and oxynitrides, the interface's own dipole and the other properties are unchecked.", "properties": {"barrier for holes": {"bar": "missed, with an error in a change of 0.63 eV, where 0.5 was allowed and predicting no change gives 1.03", "least_change_taken_as_resolved": "0.65 eV"}}, "failed": {"barrier for electrons": "an error in a change of 1.63 eV, against a bar of 0.50 and 1.60 for predicting no change"}}, "caveats": ["The hybrid's gaps of these glasses can miss those of real films by about 2 eV either way. Silica's is 9.9 eV against a measured 8.9 (Afanas'ev and Stesmans, 2000), and MgO's barriers on GaN are 2.3 eV for holes and 0.1 for electrons, against a measured 1.2 and 2.8 (Supardan and colleagues, 2019)."], "caution": "Some of these results are doubtful; see the notes after them.", "against_photoemission": "This very pair wasn't compared. In the check's ZrO₂ on GaN, the insulator's conduction edge over the channel's valence edge is 0.32 eV below one group's measured value, and the barrier for holes is 0.75 eV above one group's measured value. Nitrogen moves the valence edge, and this design may miss by another amount.", "quench_ps": 13.8, "barriers_ev": {"electrons": 1.204, "holes": 0.825}, "r2scan_gap_at_one_k_point_ev": 2.019, "largest_force_left_ev_angstrom": 0.111, "structure_from_learned_potential": {"lattice_angstrom": [[9.567, 5.524, 0.0], [-9.567, 5.524, 0.0], [0.0, 0.0, 46.365]], "sites_fractional": [["Ga", 0.0031, 0.5066, 0.6063], ["Ga", 0.1731, 0.8445, 0.6045], ["Ga", 0.0053, 0.0063, 0.6053], ["Ga", 0.1702, 0.3393, 0.6057], ["Ga", 0.3378, 0.6732, 0.5986], ["Ga", 0.3393, 0.1785, 0.605], ["Ga", 0.5116, 0.5087, 0.6035], ["Ga", 0.6773, 0.8419, 0.6053], ["Ga", 0.5019, 0.0146, 0.6073], ["Ga", 0.6737, 0.3422, 0.6063], ["Ga", 0.8456, 0.675, 0.6033], ["Ga", 0.8422, 0.1787, 0.6068], ["N", 0.171, 0.6737, 0.5912], ["N", 0.3378, 0.0105, 0.5908], ["N", 0.1707, 0.1749, 0.5913], ["N", 0.3405, 0.5064, 0.5913], ["N", 0.506, 0.8436, 0.5936], ["N", 0.5075, 0.341, 0.5908], ["N", 0.6761, 0.6754, 0.5906], ["N", 0.8386, 0.01, 0.5913], ["N", 0.6727, 0.1729, 0.592], ["N", 0.8396, 0.5056, 0.5908], ["N", 0.0075, 0.8426, 0.5901], ["N", 0.0073, 0.3432, 0.5913], ["Ga", 0.1649, 0.6669, 0.5486], ["Ga", 0.3342, 0.0016, 0.5492], ["Ga", 0.167, 0.1673, 0.5494], ["Ga", 0.3336, 0.4988, 0.5485], ["Ga", 0.503, 0.8371, 0.5492], ["Ga", 0.5013, 0.3335, 0.5491], ["Ga", 0.6683, 0.6679, 0.5488], ["Ga", 0.8347, 0.0022, 0.5496], ["Ga", 0.6681, 0.1678, 0.5501], ["Ga", 0.8336, 0.4998, 0.5492], ["Ga", 0.0009, 0.835, 0.5487], ["Ga", 0.0004, 0.3341, 0.5496], ["N", 0.0, 0.5, 0.5353], ["N", 0.1667, 0.8333, 0.5353], ["N", 0.0, 0.0, 0.5353], ["N", 0.1667, 0.3333, 0.5353], ["N", 0.3333, 0.6667, 0.5353], ["N", 0.3333, 0.1667, 0.5353], ["N", 0.5, 0.5, 0.5353], ["N", 0.6667, 0.8333, 0.5353], ["N", 0.5, 0.0, 0.5353], ["N", 0.6667, 0.3333, 0.5353], ["N", 0.8333, 0.6667, 0.5353], ["N", 0.8333, 0.1667, 0.5353], ["Ga", 0.0, 0.5, 0.4931], ["Ga", 0.1667, 0.8333, 0.4931], ["Ga", 0.0, 0.0, 0.4931], ["Ga", 0.1667, 0.3333, 0.4931], ["Ga", 0.3333, 0.6667, 0.4931], ["Ga", 0.3333, 0.1667, 0.4931], ["Ga", 0.5, 0.5, 0.4931], ["Ga", 0.6667, 0.8333, 0.4931], ["Ga", 0.5, 0.0, 0.4931], ["Ga", 0.6667, 0.3333, 0.4931], ["Ga", 0.8333, 0.6667, 0.4931], ["Ga", 0.8333, 0.1667, 0.4931], ["N", 0.1667, 0.6667, 0.4793], ["N", 0.3333, 1.0, 0.4793], ["N", 0.1667, 0.1667, 0.4793], ["N", 0.3333, 0.5, 0.4793], ["N", 0.5, 0.8333, 0.4793], ["N", 0.5, 0.3333, 0.4793], ["N", 0.6667, 0.6667, 0.4793], ["N", 0.8333, 1.0, 0.4793], ["N", 0.6667, 0.1667, 0.4793], ["N", 0.8333, 0.5, 0.4793], ["N", 0.0, 0.8333, 0.4793], ["N", 1.0, 0.3333, 0.4793], ["Ga", 0.1667, 0.6667, 0.4371], ["Ga", 0.3333, 1.0, 0.4371], ["Ga", 0.1667, 0.1667, 0.4371], ["Ga", 0.3333, 0.5, 0.4371], ["Ga", 0.5, 0.8333, 0.4371], ["Ga", 0.5, 0.3333, 0.4371], ["Ga", 0.6667, 0.6667, 0.4371], ["Ga", 0.8333, 1.0, 0.4371], ["Ga", 0.6667, 0.1667, 0.4371], ["Ga", 0.8333, 0.5, 0.4371], ["Ga", 0.0, 0.8333, 0.4371], ["Ga", 1.0, 0.3333, 0.4371], ["N", 0.0, 0.5, 0.4233], ["N", 0.1667, 0.8333, 0.4233], ["N", 0.0, 0.0, 0.4233], ["N", 0.1667, 0.3333, 0.4233], ["N", 0.3333, 0.6667, 0.4233], ["N", 0.3333, 0.1667, 0.4233], ["N", 0.5, 0.5, 0.4233], ["N", 0.6667, 0.8333, 0.4233], ["N", 0.5, 0.0, 0.4233], ["N", 0.6667, 0.3333, 0.4233], ["N", 0.8333, 0.6667, 0.4233], ["N", 0.8333, 0.1667, 0.4233], ["Ga", 0.0, 0.5, 0.3811], ["Ga", 0.1667, 0.8333, 0.3811], ["Ga", 0.0, 0.0, 0.3811], ["Ga", 0.1667, 0.3333, 0.3811], ["Ga", 0.3333, 0.6667, 0.3811], ["Ga", 0.3333, 0.1667, 0.3811], ["Ga", 0.5, 0.5, 0.3811], ["Ga", 0.6667, 0.8333, 0.3811], ["Ga", 0.5, 0.0, 0.3811], ["Ga", 0.6667, 0.3333, 0.3811], ["Ga", 0.8333, 0.6667, 0.3811], ["Ga", 0.8333, 0.1667, 0.3811], ["N", 0.1667, 0.6667, 0.3673], ["N", 0.3333, 1.0, 0.3673], ["N", 0.1667, 0.1667, 0.3673], ["N", 0.3333, 0.5, 0.3673], ["N", 0.5, 0.8333, 0.3673], ["N", 0.5, 0.3333, 0.3673], ["N", 0.6667, 0.6667, 0.3673], ["N", 0.8333, 1.0, 0.3673], ["N", 0.6667, 0.1667, 0.3673], ["N", 0.8333, 0.5, 0.3673], ["N", 0.0, 0.8333, 0.3673], ["N", 1.0, 0.3333, 0.3673], ["H", 0.3333, 1.0, 0.3453], ["H", 0.1667, 0.1667, 0.3453], ["H", 0.3333, 0.5, 0.3453], ["H", 0.5, 0.8333, 0.3453], ["H", 0.6667, 0.6667, 0.3453], ["H", 0.6667, 0.1667, 0.3453], ["H", 0.8333, 0.5, 0.3453], ["H", 0.0, 0.8333, 0.3453], ["H", 1.0, 0.3333, 0.3453], ["Ga", 0.9967, 0.4995, 0.0063], ["Ga", 0.1647, 0.8374, 0.9972], ["Ga", 0.993, 0.9992, 0.0021], ["Ga", 0.1613, 0.3329, 0.9984], ["Ga", 0.3307, 0.668, 0.9996], ["Ga", 0.3223, 0.1628, 0.9987], ["Ga", 0.4884, 0.4963, 0.0022], ["Ga", 0.6587, 0.8288, 0.0008], ["Ga", 0.4951, 0.9991, 0.0003], ["Ga", 0.6567, 0.3349, 0.9998], ["Ga", 0.8274, 0.6664, 0.9972], ["Ga", 0.824, 0.164, 0.9999], ["N", 0.1617, 0.6694, 0.0132], ["N", 0.3262, 0.9982, 0.0142], ["N", 0.1595, 0.1676, 0.0139], ["N", 0.324, 0.4998, 0.0149], ["N", 0.4956, 0.8329, 0.0146], ["N", 0.4897, 0.3296, 0.0144], ["N", 0.6626, 0.6619, 0.0136], ["N", 0.8261, 0.9986, 0.0148], ["N", 0.6615, 0.1704, 0.0136], ["N", 0.8283, 0.5002, 0.0125], ["N", 0.9945, 0.8292, 0.0124], ["N", 0.9932, 0.3308, 0.0135], ["Ga", 0.1683, 0.6693, 0.0561], ["Ga", 0.3323, 0.9999, 0.0556], ["Ga", 0.1668, 0.1674, 0.0558], ["Ga", 0.3318, 0.5, 0.0562], ["Ga", 0.4998, 0.8335, 0.0561], ["Ga", 0.498, 0.3321, 0.0561], ["Ga", 0.6667, 0.6663, 0.0558], ["Ga", 0.8323, 0.9997, 0.0563], ["Ga", 0.6659, 0.1669, 0.0557], ["Ga", 0.831, 0.5002, 0.0562], ["Ga", 0.9998, 0.8322, 0.0552], ["Ga", 0.9997, 0.3313, 0.0563], ["N", 0.0, 0.5, 0.0698], ["N", 0.1667, 0.8333, 0.0698], ["N", 0.0, 0.0, 0.0698], ["N", 0.1667, 0.3333, 0.0698], ["N", 0.3333, 0.6667, 0.0698], ["N", 0.3333, 0.1667, 0.0698], ["N", 0.5, 0.5, 0.0698], ["N", 0.6667, 0.8333, 0.0698], ["N", 0.5, 0.0, 0.0698], ["N", 0.6667, 0.3333, 0.0698], ["N", 0.8333, 0.6667, 0.0698], ["N", 0.8333, 0.1667, 0.0698], ["Ga", 0.0, 0.5, 0.112], ["Ga", 0.1667, 0.8333, 0.112], ["Ga", 0.0, 0.0, 0.112], ["Ga", 0.1667, 0.3333, 0.112], ["Ga", 0.3333, 0.6667, 0.112], ["Ga", 0.3333, 0.1667, 0.112], ["Ga", 0.5, 0.5, 0.112], ["Ga", 0.6667, 0.8333, 0.112], ["Ga", 0.5, 0.0, 0.112], ["Ga", 0.6667, 0.3333, 0.112], ["Ga", 0.8333, 0.6667, 0.112], ["Ga", 0.8333, 0.1667, 0.112], ["N", 0.1667, 0.6667, 0.1258], ["N", 0.3333, 1.0, 0.1258], ["N", 0.1667, 0.1667, 0.1258], ["N", 0.3333, 0.5, 0.1258], ["N", 0.5, 0.8333, 0.1258], ["N", 0.5, 0.3333, 0.1258], ["N", 0.6667, 0.6667, 0.1258], ["N", 0.8333, 1.0, 0.1258], ["N", 0.6667, 0.1667, 0.1258], ["N", 0.8333, 0.5, 0.1258], ["N", 0.0, 0.8333, 0.1258], ["N", 1.0, 0.3333, 0.1258], ["Ga", 0.1667, 0.6667, 0.168], ["Ga", 0.3333, 1.0, 0.168], ["Ga", 0.1667, 0.1667, 0.168], ["Ga", 0.3333, 0.5, 0.168], ["Ga", 0.5, 0.8333, 0.168], ["Ga", 0.5, 0.3333, 0.168], ["Ga", 0.6667, 0.6667, 0.168], ["Ga", 0.8333, 1.0, 0.168], ["Ga", 0.6667, 0.1667, 0.168], ["Ga", 0.8333, 0.5, 0.168], ["Ga", 0.0, 0.8333, 0.168], ["Ga", 1.0, 0.3333, 0.168], ["N", 0.0, 0.5, 0.1819], ["N", 0.1667, 0.8333, 0.1819], ["N", 0.0, 0.0, 0.1819], ["N", 0.1667, 0.3333, 0.1819], ["N", 0.3333, 0.6667, 0.1819], ["N", 0.3333, 0.1667, 0.1819], ["N", 0.5, 0.5, 0.1819], ["N", 0.6667, 0.8333, 0.1819], ["N", 0.5, 0.0, 0.1819], ["N", 0.6667, 0.3333, 0.1819], ["N", 0.8333, 0.6667, 0.1819], ["N", 0.8333, 0.1667, 0.1819], ["Ga", 0.0, 0.5, 0.2241], ["Ga", 0.1667, 0.8333, 0.2241], ["Ga", 0.0, 0.0, 0.2241], ["Ga", 0.1667, 0.3333, 0.2241], ["Ga", 0.3333, 0.6667, 0.2241], ["Ga", 0.3333, 0.1667, 0.2241], ["Ga", 0.5, 0.5, 0.2241], ["Ga", 0.6667, 0.8333, 0.2241], ["Ga", 0.5, 0.0, 0.2241], ["Ga", 0.6667, 0.3333, 0.2241], ["Ga", 0.8333, 0.6667, 0.2241], ["Ga", 0.8333, 0.1667, 0.2241], ["N", 0.1667, 0.6667, 0.2379], ["N", 0.3333, 1.0, 0.2379], ["N", 0.1667, 0.1667, 0.2379], ["N", 0.3333, 0.5, 0.2379], ["N", 0.5, 0.8333, 0.2379], ["N", 0.5, 0.3333, 0.2379], ["N", 0.6667, 0.6667, 0.2379], ["N", 0.8333, 1.0, 0.2379], ["N", 0.6667, 0.1667, 0.2379], ["N", 0.8333, 0.5, 0.2379], ["N", 0.0, 0.8333, 0.2379], ["N", 1.0, 0.3333, 0.2379], ["H", 0.3333, 1.0, 0.2599], ["H", 0.1667, 0.1667, 0.2599], ["H", 0.3333, 0.5, 0.2599], ["H", 0.5, 0.8333, 0.2599], ["H", 0.6667, 0.6667, 0.2599], ["H", 0.6667, 0.1667, 0.2599], ["H", 0.8333, 0.5, 0.2599], ["H", 0.0, 0.8333, 0.2599], ["H", 1.0, 0.3333, 0.2599], ["Zr", 0.141, 0.6485, 0.7668], ["O", 0.9345, 0.0851, 0.8022], ["Zr", 0.7924, 0.1003, 0.8307], ["Zr", 0.0671, 0.297, 0.7886], ["O", 0.5069, 0.71, 0.8624], ["O", 0.2424, 0.4531, 0.6977], ["Zr", 0.6608, 0.1935, 0.6708], ["Zr", 0.8327, 0.4136, 0.8193], ["Zr", 0.1676, 0.2289, 0.7259], ["O", 0.2409, 0.3724, 0.7626], ["O", 0.9549, 0.5382, 0.8578], ["O", 0.9646, 0.3066, 0.8957], ["O", 0.4877, 0.0523, 0.6454], ["N", 0.6092, 0.7683, 0.7495], ["O", 0.1904, 0.372, 0.6455], ["O", 0.9776, 0.9855, 0.9621], ["Zr", 0.2827, 0.5015, 0.8588], ["O", 0.2437, 0.6722, 0.8461], ["O", 0.1203, 0.6001, 0.6958], ["O", 0.4634, 0.4949, 0.9627], ["O", 0.4091, 0.7384, 0.6919], ["O", 0.0218, 0.5232, 0.6459], ["O", 0.2864, 0.6306, 0.7398], ["O", 0.0304, 0.6007, 0.8081], ["O", 0.1639, 0.0486, 0.8908], ["O", 0.0995, 0.7882, 0.7506], ["O", 0.7355, 0.8764, 0.8991], ["O", 0.5549, 0.4952, 0.763], ["Zr", 0.8559, 0.4025, 0.8954], ["O", 0.5762, 0.5624, 0.6994], ["O", 0.9978, 0.009, 0.6445], ["Zr", 0.7086, 0.6761, 0.6659], ["O", 0.8967, 0.8617, 0.7584], ["Zr", 0.603, 0.6013, 0.8378], ["O", 0.753, 0.8491, 0.6997], ["Zr", 0.3066, 0.5133, 0.9381], ["Zr", 0.8122, 0.9885, 0.9417], ["O", 0.6848, 0.3462, 0.6453], ["Zr", 0.3613, 0.3839, 0.67], ["O", 0.3233, 0.718, 0.7879], ["Zr", 0.3471, 0.8452, 0.9369], ["O", 0.9864, 0.0865, 0.9123], ["O", 0.3815, 0.0238, 0.9075], ["Si", 0.6816, 0.4744, 0.7751], ["N", 0.482, 0.0032, 0.9603], ["Si", 0.0935, 0.6643, 0.8411], ["O", 0.8595, 0.2648, 0.8009], ["O", 0.7593, 0.5359, 0.9046], ["O", 0.9453, 0.1773, 0.7513], ["Si", 0.0659, 0.9088, 0.762], ["N", 0.3223, 0.6757, 0.9593], ["O", 0.0142, 0.4368, 0.762], ["Si", 0.2148, 0.9538, 0.8239], ["Si", 0.5657, 0.769, 0.8957], ["Si", 0.8957, 0.6476, 0.926], ["N", 0.2997, 0.1426, 0.9583], ["Zr", 0.7282, 0.6775, 0.7306], ["O", 0.8621, 0.6898, 0.6968], ["Zr", 0.5472, 0.088, 0.8795], ["O", 0.8151, 0.1442, 0.9607], ["O", 0.6011, 0.9836, 0.8511], ["N", 0.4909, 0.6426, 0.8101], ["O", 0.1399, 0.0608, 0.7469], ["O", 0.8114, 0.5867, 0.7563], ["Si", 0.0199, 0.2024, 0.8872], ["Zr", 0.5876, 0.8781, 0.7126], ["Zr", 0.0241, 0.3703, 0.6713], ["O", 0.9255, 0.0947, 0.861], ["O", 0.6584, 0.946, 0.8019], ["Zr", 0.8685, 0.0326, 0.6693], ["O", 0.1444, 0.3991, 0.825], ["O", 0.6859, 0.0507, 0.7429], ["O", 0.1062, 0.8172, 0.8454], ["O", 0.4594, 0.3234, 0.9113], ["O", 0.4933, 0.8595, 0.9051], ["Zr", 0.7907, 0.9715, 0.7683], ["O", 0.6979, 0.501, 0.8113], ["N", 0.87, 0.2065, 0.6476], ["O", 0.1659, 0.8444, 0.9559], ["O", 0.1605, 0.3559, 0.9595], ["O", 0.4948, 0.2031, 0.8587], ["N", 0.3071, 0.2315, 0.6987], ["O", 0.6734, 0.2311, 0.9083], ["O", 0.352, 0.9351, 0.8214], ["Zr", 0.3304, 0.2173, 0.8722], ["O", 0.2383, 0.0987, 0.8364], ["Zr", 0.1327, 0.0004, 0.9345], ["O", 0.5015, 0.1341, 0.6979], ["Zr", 0.4523, 0.8157, 0.8233], ["O", 0.1674, 0.8979, 0.695], ["O", 0.6276, 0.3563, 0.9603], ["Zr", 0.3242, 0.0634, 0.6757], ["O", 0.8414, 0.317, 0.7037], ["O", 0.6733, 0.8254, 0.9618], ["O", 0.7052, 0.8361, 0.6444], ["O", 0.7881, 0.7567, 0.8515], ["O", 0.2527, 0.5433, 0.8981], ["Si", 0.2675, 0.6107, 0.705], ["Zr", 0.043, 0.7231, 0.6739], ["O", 0.5263, 0.6248, 0.9132], ["Zr", 0.8219, 0.2704, 0.7449], ["O", 0.7044, 0.3381, 0.7746], ["Zr", 0.4823, 0.1726, 0.9407], ["O", 0.1808, 0.8535, 0.6435], ["O", 0.1209, 0.9242, 0.795], ["O", 0.8683, 0.6793, 0.6429], ["O", 0.9741, 0.5555, 0.9246], ["O", 0.3409, 0.2134, 0.6441], ["O", 0.015, 0.1887, 0.6949], ["O", 0.8099, 0.6366, 0.9563], ["N", 0.9653, 0.8069, 0.9118], ["O", 0.4307, 0.4344, 0.8556], ["Zr", 0.9292, 0.8976, 0.8791], ["O", 0.7701, 0.2717, 0.8512], ["Zr", 0.4319, 0.5975, 0.7686], ["Zr", 0.5934, 0.4942, 0.9325], ["O", 0.5299, 0.5236, 0.6434], ["O", 0.182, 0.2935, 0.8772], ["O", 0.6778, 0.0206, 0.6827]]}, "structure_after_r2scan": {"lattice_angstrom": [[9.567, 5.524, 0.0], [-9.567, 5.524, 0.0], [0.0, 0.0, 46.365]], "sites_fractional": [["Ga", 0.0017, 0.5011, 0.6065], ["Ga", 0.1712, 0.8396, 0.6048], ["Ga", 0.0041, 0.0019, 0.6054], ["Ga", 0.1684, 0.3343, 0.6055], ["Ga", 0.3364, 0.6694, 0.5987], ["Ga", 0.3378, 0.1726, 0.6045], ["Ga", 0.5093, 0.5038, 0.6038], ["Ga", 0.6757, 0.8356, 0.6055], ["Ga", 0.5008, 0.0084, 0.6068], ["Ga", 0.6718, 0.3365, 0.607], ["Ga", 0.844, 0.6702, 0.6036], ["Ga", 0.8395, 0.1726, 0.6071], ["N", 0.169, 0.6691, 0.5914], ["N", 0.3363, 0.0051, 0.5908], ["N", 0.1696, 0.1704, 0.5912], ["N", 0.3386, 0.5024, 0.5915], ["N", 0.5055, 0.8387, 0.5933], ["N", 0.5064, 0.3367, 0.591], ["N", 0.6743, 0.6699, 0.5906], ["N", 0.837, 0.0047, 0.5915], ["N", 0.6711, 0.1689, 0.592], ["N", 0.8378, 0.5004, 0.5911], ["N", 0.0059, 0.838, 0.5903], ["N", 0.0054, 0.338, 0.5915], ["Ga", 0.1646, 0.6666, 0.5488], ["Ga", 0.3338, 0.0009, 0.5492], ["Ga", 0.1667, 0.1666, 0.5494], ["Ga", 0.3335, 0.4983, 0.5486], ["Ga", 0.503, 0.8367, 0.5493], ["Ga", 0.5015, 0.3332, 0.5493], ["Ga", 0.6681, 0.6673, 0.549], ["Ga", 0.8344, 0.0016, 0.5497], ["Ga", 0.6679, 0.1675, 0.5501], ["Ga", 0.8332, 0.4991, 0.5494], ["Ga", 0.0006, 0.8344, 0.5489], ["Ga", 0.0, 0.3335, 0.5497], ["N", 0.0, 0.5, 0.5353], ["N", 0.1667, 0.8333, 0.5353], ["N", 0.0, 0.0, 0.5353], ["N", 0.1667, 0.3333, 0.5353], ["N", 0.3333, 0.6667, 0.5353], ["N", 0.3333, 0.1667, 0.5353], ["N", 0.5, 0.5, 0.5353], ["N", 0.6667, 0.8333, 0.5353], ["N", 0.5, 0.0, 0.5353], ["N", 0.6667, 0.3333, 0.5353], ["N", 0.8333, 0.6667, 0.5353], ["N", 0.8333, 0.1667, 0.5353], ["Ga", 0.0, 0.5, 0.4931], ["Ga", 0.1667, 0.8333, 0.4931], ["Ga", 0.0, 0.0, 0.4931], ["Ga", 0.1667, 0.3333, 0.4931], ["Ga", 0.3333, 0.6667, 0.4931], ["Ga", 0.3333, 0.1667, 0.4931], ["Ga", 0.5, 0.5, 0.4931], ["Ga", 0.6667, 0.8333, 0.4931], ["Ga", 0.5, 0.0, 0.4931], ["Ga", 0.6667, 0.3333, 0.4931], ["Ga", 0.8333, 0.6667, 0.4931], ["Ga", 0.8333, 0.1667, 0.4931], ["N", 0.1667, 0.6667, 0.4793], ["N", 0.3333, 1.0, 0.4793], ["N", 0.1667, 0.1667, 0.4793], ["N", 0.3333, 0.5, 0.4793], ["N", 0.5, 0.8333, 0.4793], ["N", 0.5, 0.3333, 0.4793], ["N", 0.6667, 0.6667, 0.4793], ["N", 0.8333, 1.0, 0.4793], ["N", 0.6667, 0.1667, 0.4793], ["N", 0.8333, 0.5, 0.4793], ["N", 0.0, 0.8333, 0.4793], ["N", 1.0, 0.3333, 0.4793], ["Ga", 0.1667, 0.6667, 0.4371], ["Ga", 0.3333, 1.0, 0.4371], ["Ga", 0.1667, 0.1667, 0.4371], ["Ga", 0.3333, 0.5, 0.4371], ["Ga", 0.5, 0.8333, 0.4371], ["Ga", 0.5, 0.3333, 0.4371], ["Ga", 0.6667, 0.6667, 0.4371], ["Ga", 0.8333, 1.0, 0.4371], ["Ga", 0.6667, 0.1667, 0.4371], ["Ga", 0.8333, 0.5, 0.4371], ["Ga", 0.0, 0.8333, 0.4371], ["Ga", 1.0, 0.3333, 0.4371], ["N", 0.0, 0.5, 0.4233], ["N", 0.1667, 0.8333, 0.4233], ["N", 0.0, 0.0, 0.4233], ["N", 0.1667, 0.3333, 0.4233], ["N", 0.3333, 0.6667, 0.4233], ["N", 0.3333, 0.1667, 0.4233], ["N", 0.5, 0.5, 0.4233], ["N", 0.6667, 0.8333, 0.4233], ["N", 0.5, 0.0, 0.4233], ["N", 0.6667, 0.3333, 0.4233], ["N", 0.8333, 0.6667, 0.4233], ["N", 0.8333, 0.1667, 0.4233], ["Ga", 0.0, 0.5, 0.3811], ["Ga", 0.1667, 0.8333, 0.3811], ["Ga", 0.0, 0.0, 0.3811], ["Ga", 0.1667, 0.3333, 0.3811], ["Ga", 0.3333, 0.6667, 0.3811], ["Ga", 0.3333, 0.1667, 0.3811], ["Ga", 0.5, 0.5, 0.3811], ["Ga", 0.6667, 0.8333, 0.3811], ["Ga", 0.5, 0.0, 0.3811], ["Ga", 0.6667, 0.3333, 0.3811], ["Ga", 0.8333, 0.6667, 0.3811], ["Ga", 0.8333, 0.1667, 0.3811], ["N", 0.1667, 0.6667, 0.3673], ["N", 0.3333, 1.0, 0.3673], ["N", 0.1667, 0.1667, 0.3673], ["N", 0.3333, 0.5, 0.3673], ["N", 0.5, 0.8333, 0.3673], ["N", 0.5, 0.3333, 0.3673], ["N", 0.6667, 0.6667, 0.3673], ["N", 0.8333, 1.0, 0.3673], ["N", 0.6667, 0.1667, 0.3673], ["N", 0.8333, 0.5, 0.3673], ["N", 0.0, 0.8333, 0.3673], ["N", 1.0, 0.3333, 0.3673], ["H", 0.3333, 1.0, 0.3453], ["H", 0.1667, 0.1667, 0.3453], ["H", 0.3333, 0.5, 0.3453], ["H", 0.5, 0.8333, 0.3453], ["H", 0.6667, 0.6667, 0.3453], ["H", 0.6667, 0.1667, 0.3453], ["H", 0.8333, 0.5, 0.3453], ["H", 0.0, 0.8333, 0.3453], ["H", 1.0, 0.3333, 0.3453], ["Ga", 0.9984, 0.4977, 0.0058], ["Ga", 0.1673, 0.8343, 0.9974], ["Ga", 0.995, 0.9965, 0.0021], ["Ga", 0.1633, 0.3305, 0.9988], ["Ga", 0.3324, 0.665, 0.9993], ["Ga", 0.3248, 0.1599, 0.9982], ["Ga", 0.4914, 0.4941, 0.002], ["Ga", 0.6612, 0.827, 0.0009], ["Ga", 0.4961, 0.9956, 0.0002], ["Ga", 0.6585, 0.3315, 0.0], ["Ga", 0.8293, 0.6634, 0.9975], ["Ga", 0.8264, 0.1614, 0.9995], ["N", 0.164, 0.6668, 0.0132], ["N", 0.3284, 0.9958, 0.0143], ["N", 0.1621, 0.1649, 0.0138], ["N", 0.3269, 0.4976, 0.0147], ["N", 0.4974, 0.83, 0.0146], ["N", 0.4918, 0.3272, 0.0143], ["N", 0.6648, 0.6601, 0.0136], ["N", 0.8286, 0.9968, 0.0148], ["N", 0.6636, 0.1673, 0.0135], ["N", 0.8297, 0.4975, 0.0128], ["N", 0.9968, 0.8266, 0.0125], ["N", 0.9951, 0.329, 0.0134], ["Ga", 0.1684, 0.6691, 0.056], ["Ga", 0.3326, 0.9998, 0.0556], ["Ga", 0.1672, 0.167, 0.0557], ["Ga", 0.3323, 0.4999, 0.0561], ["Ga", 0.4998, 0.8332, 0.056], ["Ga", 0.498, 0.3317, 0.0559], ["Ga", 0.6668, 0.666, 0.0557], ["Ga", 0.8326, 0.9996, 0.0563], ["Ga", 0.6661, 0.1665, 0.0556], ["Ga", 0.8313, 0.4999, 0.0561], ["Ga", 0.0, 0.8318, 0.0552], ["Ga", 0.9997, 0.3311, 0.0562], ["N", 0.0, 0.5, 0.0698], ["N", 0.1667, 0.8333, 0.0698], ["N", 0.0, 0.0, 0.0698], ["N", 0.1667, 0.3333, 0.0698], ["N", 0.3333, 0.6667, 0.0698], ["N", 0.3333, 0.1667, 0.0698], ["N", 0.5, 0.5, 0.0698], ["N", 0.6667, 0.8333, 0.0698], ["N", 0.5, 0.0, 0.0698], ["N", 0.6667, 0.3333, 0.0698], ["N", 0.8333, 0.6667, 0.0698], ["N", 0.8333, 0.1667, 0.0698], ["Ga", 0.0, 0.5, 0.112], ["Ga", 0.1667, 0.8333, 0.112], ["Ga", 0.0, 0.0, 0.112], ["Ga", 0.1667, 0.3333, 0.112], ["Ga", 0.3333, 0.6667, 0.112], ["Ga", 0.3333, 0.1667, 0.112], ["Ga", 0.5, 0.5, 0.112], ["Ga", 0.6667, 0.8333, 0.112], ["Ga", 0.5, 0.0, 0.112], ["Ga", 0.6667, 0.3333, 0.112], ["Ga", 0.8333, 0.6667, 0.112], ["Ga", 0.8333, 0.1667, 0.112], ["N", 0.1667, 0.6667, 0.1258], ["N", 0.3333, 1.0, 0.1258], ["N", 0.1667, 0.1667, 0.1258], ["N", 0.3333, 0.5, 0.1258], ["N", 0.5, 0.8333, 0.1258], ["N", 0.5, 0.3333, 0.1258], ["N", 0.6667, 0.6667, 0.1258], ["N", 0.8333, 1.0, 0.1258], ["N", 0.6667, 0.1667, 0.1258], ["N", 0.8333, 0.5, 0.1258], ["N", 0.0, 0.8333, 0.1258], ["N", 1.0, 0.3333, 0.1258], ["Ga", 0.1667, 0.6667, 0.168], ["Ga", 0.3333, 1.0, 0.168], ["Ga", 0.1667, 0.1667, 0.168], ["Ga", 0.3333, 0.5, 0.168], ["Ga", 0.5, 0.8333, 0.168], ["Ga", 0.5, 0.3333, 0.168], ["Ga", 0.6667, 0.6667, 0.168], ["Ga", 0.8333, 1.0, 0.168], ["Ga", 0.6667, 0.1667, 0.168], ["Ga", 0.8333, 0.5, 0.168], ["Ga", 0.0, 0.8333, 0.168], ["Ga", 1.0, 0.3333, 0.168], ["N", 0.0, 0.5, 0.1819], ["N", 0.1667, 0.8333, 0.1819], ["N", 0.0, 0.0, 0.1819], ["N", 0.1667, 0.3333, 0.1819], ["N", 0.3333, 0.6667, 0.1819], ["N", 0.3333, 0.1667, 0.1819], ["N", 0.5, 0.5, 0.1819], ["N", 0.6667, 0.8333, 0.1819], ["N", 0.5, 0.0, 0.1819], ["N", 0.6667, 0.3333, 0.1819], ["N", 0.8333, 0.6667, 0.1819], ["N", 0.8333, 0.1667, 0.1819], ["Ga", 0.0, 0.5, 0.2241], ["Ga", 0.1667, 0.8333, 0.2241], ["Ga", 0.0, 0.0, 0.2241], ["Ga", 0.1667, 0.3333, 0.2241], ["Ga", 0.3333, 0.6667, 0.2241], ["Ga", 0.3333, 0.1667, 0.2241], ["Ga", 0.5, 0.5, 0.2241], ["Ga", 0.6667, 0.8333, 0.2241], ["Ga", 0.5, 0.0, 0.2241], ["Ga", 0.6667, 0.3333, 0.2241], ["Ga", 0.8333, 0.6667, 0.2241], ["Ga", 0.8333, 0.1667, 0.2241], ["N", 0.1667, 0.6667, 0.2379], ["N", 0.3333, 1.0, 0.2379], ["N", 0.1667, 0.1667, 0.2379], ["N", 0.3333, 0.5, 0.2379], ["N", 0.5, 0.8333, 0.2379], ["N", 0.5, 0.3333, 0.2379], ["N", 0.6667, 0.6667, 0.2379], ["N", 0.8333, 1.0, 0.2379], ["N", 0.6667, 0.1667, 0.2379], ["N", 0.8333, 0.5, 0.2379], ["N", 0.0, 0.8333, 0.2379], ["N", 1.0, 0.3333, 0.2379], ["H", 0.3333, 1.0, 0.2599], ["H", 0.1667, 0.1667, 0.2599], ["H", 0.3333, 0.5, 0.2599], ["H", 0.5, 0.8333, 0.2599], ["H", 0.6667, 0.6667, 0.2599], ["H", 0.6667, 0.1667, 0.2599], ["H", 0.8333, 0.5, 0.2599], ["H", 0.0, 0.8333, 0.2599], ["H", 1.0, 0.3333, 0.2599], ["Zr", 0.1389, 0.6203, 0.767], ["O", 0.9343, 0.0595, 0.8025], ["Zr", 0.7936, 0.075, 0.8309], ["Zr", 0.0671, 0.2714, 0.789], ["O", 0.5122, 0.6927, 0.8623], ["O", 0.2379, 0.4307, 0.6978], ["Zr", 0.6554, 0.1754, 0.6711], ["Zr", 0.8316, 0.3868, 0.8202], ["Zr", 0.1593, 0.2039, 0.7259], ["O", 0.2386, 0.3469, 0.7625], ["O", 0.9599, 0.5143, 0.8586], ["O", 0.973, 0.2897, 0.8964], ["O", 0.4862, 0.0345, 0.6454], ["N", 0.6079, 0.7426, 0.7497], ["O", 0.184, 0.355, 0.6455], ["O", 0.9793, 0.9769, 0.9625], ["Zr", 0.2873, 0.4794, 0.8584], ["O", 0.246, 0.6481, 0.8464], ["O", 0.1183, 0.5787, 0.6961], ["O", 0.4688, 0.4853, 0.9626], ["O", 0.4072, 0.7152, 0.6916], ["O", 0.0179, 0.5084, 0.6461], ["O", 0.2866, 0.6088, 0.7396], ["O", 0.0303, 0.5725, 0.8086], ["O", 0.1697, 0.0308, 0.8913], ["O", 0.1005, 0.7649, 0.7521], ["O", 0.7404, 0.8646, 0.8989], ["O", 0.5542, 0.4695, 0.7643], ["Zr", 0.8675, 0.3889, 0.8972], ["O", 0.5774, 0.54, 0.7], ["O", 0.9963, 1.0, 0.6444], ["Zr", 0.7041, 0.6595, 0.6665], ["O", 0.8933, 0.8319, 0.7592], ["Zr", 0.6072, 0.5807, 0.8375], ["O", 0.7494, 0.8263, 0.6994], ["Zr", 0.3119, 0.5031, 0.9383], ["Zr", 0.8158, 0.9817, 0.9413], ["O", 0.678, 0.3307, 0.6461], ["Zr", 0.354, 0.3612, 0.6694], ["O", 0.3195, 0.682, 0.7884], ["Zr", 0.3525, 0.8358, 0.9365], ["O", 0.9937, 0.0713, 0.9126], ["O", 0.3946, 0.0181, 0.9064], ["Si", 0.6805, 0.4465, 0.7757], ["N", 0.4856, 0.9927, 0.9601], ["Si", 0.0956, 0.6388, 0.841], ["O", 0.8596, 0.2395, 0.8015], ["O", 0.7663, 0.5211, 0.9055], ["O", 0.9438, 0.1517, 0.7516], ["Si", 0.0638, 0.8845, 0.7624], ["N", 0.3251, 0.6668, 0.959], ["O", 0.0124, 0.4102, 0.7621], ["Si", 0.215, 0.9281, 0.8234], ["Si", 0.5709, 0.7558, 0.8951], ["Si", 0.8993, 0.634, 0.927], ["N", 0.3049, 0.1319, 0.958], ["Zr", 0.728, 0.6506, 0.7312], ["O", 0.8601, 0.6675, 0.697], ["Zr", 0.5614, 0.0798, 0.8788], ["O", 0.8223, 0.1392, 0.9604], ["O", 0.5997, 0.9635, 0.8506], ["N", 0.4908, 0.6181, 0.8105], ["O", 0.1333, 0.0345, 0.7464], ["O", 0.8089, 0.5543, 0.7558], ["Si", 0.0268, 0.1852, 0.8871], ["Zr", 0.5846, 0.8533, 0.7132], ["Zr", 0.0195, 0.3538, 0.6717], ["O", 0.9306, 0.0768, 0.8614], ["O", 0.6599, 0.9183, 0.8023], ["Zr", 0.8611, 0.0151, 0.6691], ["O", 0.1456, 0.3735, 0.8252], ["O", 0.6843, 0.0253, 0.7439], ["O", 0.1085, 0.7919, 0.8451], ["O", 0.4661, 0.3113, 0.9111], ["O", 0.4976, 0.8447, 0.905], ["Zr", 0.7906, 0.946, 0.7686], ["O", 0.7025, 0.4786, 0.8118], ["N", 0.8608, 0.19, 0.6481], ["O", 0.1715, 0.8359, 0.9564], ["O", 0.1653, 0.3477, 0.9598], ["O", 0.5062, 0.1925, 0.8581], ["N", 0.2956, 0.2063, 0.698], ["O", 0.684, 0.2196, 0.909], ["O", 0.3489, 0.9061, 0.8191], ["Zr", 0.3367, 0.1967, 0.872], ["O", 0.246, 0.0735, 0.8372], ["Zr", 0.1333, 0.9888, 0.9348], ["O", 0.4946, 0.116, 0.6978], ["Zr", 0.4532, 0.7916, 0.823], ["O", 0.1657, 0.874, 0.6958], ["O", 0.6304, 0.3435, 0.9604], ["Zr", 0.318, 0.0413, 0.6755], ["O", 0.8355, 0.2951, 0.7044], ["O", 0.6765, 0.8226, 0.962], ["O", 0.7021, 0.8231, 0.6445], ["O", 0.792, 0.7376, 0.8521], ["O", 0.2595, 0.5241, 0.8978], ["Si", 0.2655, 0.5887, 0.705], ["Zr", 0.0394, 0.7041, 0.674], ["O", 0.5336, 0.6142, 0.9134], ["Zr", 0.8184, 0.2444, 0.7454], ["O", 0.7022, 0.3094, 0.7759], ["Zr", 0.4883, 0.1625, 0.9403], ["O", 0.177, 0.8426, 0.6438], ["O", 0.1161, 0.9074, 0.7958], ["O", 0.8651, 0.6691, 0.6431], ["O", 0.9777, 0.5409, 0.9272], ["O", 0.3389, 0.1972, 0.6438], ["O", 0.0074, 0.1708, 0.6948], ["O", 0.8114, 0.6259, 0.9569], ["N", 0.9699, 0.7925, 0.9125], ["O", 0.4366, 0.4152, 0.8556], ["Zr", 0.9321, 0.8783, 0.879], ["O", 0.774, 0.246, 0.8523], ["Zr", 0.4297, 0.5721, 0.7687], ["Zr", 0.598, 0.4829, 0.932], ["O", 0.5234, 0.5121, 0.6437], ["O", 0.1881, 0.2731, 0.877], ["O", 0.6737, 0.0034, 0.6847]]}, "definitions": "The barrier for holes is the channel's valence edge less the insulator's, and that for electrons is the insulator's conduction edge less the channel's. By our own rule, the glass's valence edge passes over one filled level for every 20 anions, which in oxides usually puts it 0.2 to 0.7 eV under the highest, and with nitrogen can put it further. Its conduction edge passes over up to as many empty levels that are spread over fewer than ten atoms.", "notes_on_the_results": {"known_limit": "Against 12 measured cases on GaN and SiC, ten of this method's conduction edges were within about 0.8 eV, as often high as low. MgO's was about 3 eV too low, and that of an oxide of Al and Ti 1.5 eV too high. So a change in the barrier for electrons between insulators was no better than predicting none. "}, "run_times": ["r²SCAN and HSE06 on the channel's crystal (4 atoms): 11 s on 16 vCPUs (Intel Xeon).", "melt, quench and vibrations of the glass with PET-MAD, 6 runs (102 atoms): 1,343 to 1,429 s each on 4 vCPUs (AMD EPYC).", "r²SCAN relaxation of the glass in the DFT code, 6 runs (102 atoms): 193 to 798 s each on 16 vCPUs (AMD EPYC, Intel Xeon).", "levels of the glass in the DFT code, once with HSE06 and twice with dielectric-dependent PBE0, 6 runs (102 atoms): 221 to 523 s each on 16 vCPUs (AMD EPYC, Intel Xeon).", "melt and quench of the insulator on the channel with PET-MAD, 10 runs (287 atoms): 958 to 1,944 s each on 16 vCPUs (AMD EPYC).", "r²SCAN relaxation of the stack in the DFT code, 10 runs (377 atoms): 375 to 683 s each on 16 vCPUs (AMD EPYC)."]}